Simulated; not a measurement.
{"formula": "Li4AlTcO6", "space_group": "C2", "property": "electric field gradients and quadrupole couplings", "method": {"name": "r²SCAN", "program": "dft", "known_error": "In our tests on 74 crystals, none a known magnet or with a U, 83 quadrupole couplings lay typically 10% from the measured ones, but small ones can be far off, and in four salts with nearly degenerate d orbitals Fe's Mössbauer splittings were mostly 1.6 to 3 times too large."}, "notes": ["The gradients are for atoms at rest. Vzz is the tensor's principal value of largest size. A coupling is the size of eQVzz/h, for the isotope's tabulated quadrupole moment Q (Stone, IAEA, INDC(NDS)-0833, 2021). A site's number counts its element's sites in the structure's order.", "The gradients are those of the magnetic state, whose order, uneven filling of the orbitals or slight distortion can give a site a gradient or an asymmetry that the structure's symmetry forbids. Where it makes a site's atoms differ, the largest is given. An NQR line leaves out the hyperfine field of that order, which would split it.", "The remaining notes are on the crystal's structure and ground state.", "Without a U, r²SCAN can turn an insulating oxide or halide with moments into a metal.", "r²SCAN can give a metal moments that are too large, or that the real one lacks, and can choose the wrong order."], "caution": "Some of these results are doubtful; see the notes after them.", "values": {"sites": {"Li1": {"Vzz_1e21_V_per_m2": -0.04}, "Li2": {"Vzz_1e21_V_per_m2": 0.14, "asymmetry": 0.39, "isotope": "7Li", "quadrupole_coupling_size_MHz": 0.132, "highest_NQR_line_MHz": 0.068}, "Li3": {"Vzz_1e21_V_per_m2": -0.09, "asymmetry": 0.33, "isotope": "7Li", "quadrupole_coupling_size_MHz": 0.091, "highest_NQR_line_MHz": 0.046}, "Li4": {"Vzz_1e21_V_per_m2": -0.03}, "Al": {"Vzz_1e21_V_per_m2": 0.79, "asymmetry": 0.35, "Vzz_axis": "towards a neighbouring O", "isotope": "27Al", "quadrupole_coupling_size_MHz": 2.8, "highest_NQR_line_MHz": 0.82}, "Tc": {"Vzz_1e21_V_per_m2": -11.0, "asymmetry": 0.45, "isotope": "99Tc", "quadrupole_coupling_size_MHz": 34.4, "highest_NQR_line_MHz": 5.64}, "O1": {"Vzz_1e21_V_per_m2": -3.72, "asymmetry": 0.8, "isotope": "17O", "quadrupole_coupling_size_MHz": 2.3, "highest_NQR_line_MHz": 0.629}, "O2": {"Vzz_1e21_V_per_m2": -3.35, "asymmetry": 0.88, "isotope": "17O", "quadrupole_coupling_size_MHz": 2.07, "highest_NQR_line_MHz": 0.559}, "O3": {"Vzz_1e21_V_per_m2": 4.42, "asymmetry": 0.47, "isotope": "17O", "quadrupole_coupling_size_MHz": 2.74, "highest_NQR_line_MHz": 0.79}}}, "structure": {"cell": {"a": 5.053, "b": 8.599, "c": 5.069, "beta": 110.32}, "sites": [["Li", "2a", 0, 0, 0], ["Li", "2a", 0, 0.3169, 0], ["Li", "2a", 0, 0.6508, 0], ["Li", "2b", 0, 0.1485, 0.5], ["Al", "2b", 0, 0.8227, 0.5], ["Tc", "2b", 0, 0.4834, 0.5], ["O", "4c", 0.2189, 0.6585, 0.7265], ["O", "4c", 0.2385, 0.8343, 0.2751], ["O", "4c", 0.2464, 0.9749, 0.7275]], "relaxed_in": "r²SCAN", "starting_structure": "a calculated one from the Open Quantum Materials Database"}, "ground_state": {"method": "r²SCAN", "program": "dft", "energy_above_hull_meV_per_atom": 31, "magnetic_order": "ferromagnetic", "kind_of_order_is_decided_in_this_method": false}, "notes_on_the_results": {"notes": ["By Löwdin's projections, Al's p orbital along the axis of Vzz holds 0.46 electrons, and the two across it 0.46 each on average. These counts move charge from anions to cations, so they compare only between sites with like neighbours, and to about 0.03 electron. In our tests an imbalance of under 0.2 electron followed the gradient poorly.", "At Li1, Li2, Li3, Li4, Tc, O1, O2 and O3, a coarser mesh of k-points may change the gradient by up to a quarter, or by 0.04 × 10²¹ V/m² where it is small.", "At Li1 the asymmetry comes out as 0.33, and 7Li's coupling and highest NQR line as 0.037 and 0.019 MHz. Only Vzz is given as a value, and it shows only that the gradient is near zero, since in a metal so small a one may be mostly the k-mesh's noise.", "At Li4 the asymmetry comes out as 0.60, and 7Li's coupling and highest NQR line as 0.024 and 0.013 MHz. Only Vzz is given as a value, and it shows only that the gradient is near zero, since in a metal so small a one may be mostly the k-mesh's noise.", "Where the asymmetry is near 1, Vzz's sign and axis say little.", "The remaining notes are on the crystal's structure and ground state.", "The magnetic order is undecided, since the lowest states are too close to rank with confidence.", "The gap depends on the order: in r²SCAN and on the same k-points, another state, with opposed spins and no net moment, has a gap of 0.38 eV."]}, "run_times": {"this_property": ["r²SCAN single point with electric field gradients, 2 runs (12 atoms, spin-polarised): 46 s (864 k-points) and 2.1 min (2,028 k-points) on 16 vCPUs (Intel Xeon).", "r²SCAN single point (12 atoms, 10×10×10 k-mesh, spin-polarised): 59 s on 16 vCPUs (Intel Xeon).", "Together these used 62 vCPU-minutes."]}}